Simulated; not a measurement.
{"formula": "Bi2Se2IBr", "space_group": "P3m1", "property": "Bader charges", "method": {"name": "r²SCAN+rVV10, with Bader's analysis of the density", "program": "our DFT code", "known_error": "In our tests on over 100 crystals, our DFT code's and VASP's mean charges of an element differed by 0.01 e in the median, and by about 0.3 e at most, in perchlorates, where our DFT code's match a calculation with all the electrons."}, "notes": ["Sites are numbered by element in the order of the structure's list, and are given only where an element's atoms differ by 0.05 e or more.", "A Bader charge is not an oxidation state: in a salt it's usually smaller, and in an alloy it also counts how the atoms share the space.", "Our own script averages the atoms' charges, and gives any maximum of the density on a bond between two like atoms of a non-metal or metalloid to those atoms.", "The values leave out spin–orbit coupling.", "The remaining notes are on the crystal's structure and ground state.", "The ground state's two gaps alone don't show whether spin–orbit coupling has inverted the bands.", "Without spin–orbit coupling, the gap in r²SCAN+rVV10 of a compound of Pb, Bi or Po can be far wider than the real one, as it is in PbTe and Bi₂Te₃.", "With spin–orbit coupling a gap in r²SCAN+rVV10 is usually too narrow, unless the bands are inverted, so it needn't be nearer the real one than the gap without."], "values": {"mean_charges_e": {"Bi": 1.17, "Se": -0.67, "I": -0.44, "Br": -0.56}, "charges_of_unlike_sites_e": {"Bi1": 1.23, "Bi2": 1.12}, "mean_basin_volumes_Å3": {"Bi": 24.2, "Se": 35.2, "I": 43.4, "Br": 36.5}}, "structure": {"cell": {"a": 4.17, "c": 13.2}, "sites": [["Bi", "1a", 0, 0, 0], ["Bi", "1b", "1/3", "2/3", 0.4814], ["Se", "1a", 0, 0, 0.3667], ["Se", "1b", "1/3", "2/3", 0.8845], ["I", "1c", "2/3", "1/3", 0.6459], ["Br", "1c", "2/3", "1/3", 0.1438]], "relaxed_in": "r²SCAN+rVV10", "starting_structure": "a calculated one from the Open Quantum Materials Database"}, "ground_state": {"method": "r²SCAN+rVV10", "program": "our DFT code", "energy_above_hull_meV_per_atom": 10, "magnetic_order": "none"}, "run_times": {"this_property": ["Our DFT code, r²SCAN+rVV10 single point with Bader charges (6 atoms, 225 k-points): 27 s on 4 vCPUs (Intel Xeon)."]}}